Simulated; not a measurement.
{"formula": "Ba3Mg2Bi2Sb2", "space_group": "C2/m", "property": "band gap", "method": {"name": "HSE06, without phonons or spin–orbit coupling, but for the values that name the coupling", "program": "dft", "known_error": "In our tests HSE06 closed several narrow gaps, of up to 0.3 eV, and an optical one of 0.75 eV. A zero can also be false where the real crystal has a lower symmetry."}, "caution": "The crystal's structure or ground state is in some doubt; see the notes after the results.", "structure": {"cell": {"a": 18.272, "b": 4.899, "c": 7.831, "beta": 112.54}, "sites": [["Ba", "2a", 0, 0, 0], ["Ba", "4i", 0.137, 0, 0.5761], ["Mg", "4i", 0.3238, 0, 0.0257], ["Bi", "4i", 0.2077, 0, 0.2009], ["Sb", "4i", 0.489, 0, 0.3099]], "relaxed_in": "r²SCAN+rVV10", "starting_structure": "a calculated one from the Open Quantum Materials Database"}, "values": {"band_gap_eV": 0.0, "band_gap_with_spin_orbit_eV": 0.0}, "ground_state": {"method": "r²SCAN+rVV10", "program": "dft", "energy_above_hull_meV_per_atom": 29, "band_gap_eV": 0.0, "band_gap_with_spin_orbit_eV": 0.0, "magnetic_order": "none"}, "notes_on_the_results": {"notes": ["The bands touch, cross or nearly do, so any gap is under 0.05 eV.", "The band edges aren't followed once the gap has closed, so how far the bands overlap or have crossed is unknown.", "When HSE06 is made self-consistent with spin–orbit coupling, any gap is still under 0.05 eV.", "The remaining notes are on the crystal's structure and ground state.", "The ground state's bands, in r²SCAN+rVV10, touch or overlap only slightly, and that functional can close a real gap.", "Spin–orbit coupling takes the ground state's density of states at the Fermi level from 0.09 to 0.15 per eV per atom."]}, "run_times": {"this_property": ["HSE06 single point with band energies (9 atoms, 48 k-points, bands at 6 k-points): 27 s on 16 vCPUs (AMD EPYC).", "HSE06+SOC single point with band energies (9 atoms, 48 k-points, bands at 2 k-points): 2.2 min on 32 vCPUs (AMD EPYC).", "Together these used 79 vCPU-minutes."]}}